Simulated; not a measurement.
{"series": "Mo(110) | 4 atomic planes of Ta(110) | another conductor", "what_changes": "that conductor, and with it the match of the lattices", "about": "These values are gathered from the members' own records, and the series may have further members that aren't given here. A pair of members is compared in the methods that have both. The methods disagree on it if two put it in opposite orders, each by more than any stated margin, and it's otherwise too close to tell if one is within that margin. Signs are counted likewise. A percentage is null where the mean size is within the margin. Agreement between methods doesn't show that they're right.", "quantities": [{"quantity": "the specific resistance at 300 K, in fΩ m²", "methods_and_checks": ["Landauer transmission at zero bias between perfect leads, by plane-wave DFT, with every method on one structure. The value is 1/G − (1/G₁ + 1/G₂)/2, where G₁ and G₂ are the ballistic conductances of the two leads alone. This method missed its lab check. On sharp joins of 27 pairs of elemental metals, the main method differed from the resistances measured in cold, mostly sputtered multilayers by a factor of 1.8 on average, with 16 too high, and several off by over threefold. A magnet counted by a quarter of the sum of its two spins' resistances. Without the 4 pairs that mix most in those samples the mean factor was 1.6. Where two pairs' measurements differ by over 75%, it ordered them rightly 83% of the time. Through a layer of h-BN it was many orders of magnitude under the one measurement, whose transferred sheet may not have been in clean contact. We found no usable measurement for a conducting liner, a residue or a compound's join."], "members": [{"member": "Cu(111)", "note": "7:7:9 cells of Mo:Ta:Cu, with their closest rows 0° and 6° apart and strains of up to 3.9%. Other forms, in r²SCAN: 2.21 (0.02 J/m² higher).", "r²SCAN": 2.12, "PBEsol": 2.05, "LAK": 2.18}, {"member": "C54 TiSi2(001)", "note": "6:15:16 cells of TiSi2:Ta:Mo, with their closest rows 1° and 0° apart and strains of up to 4.0%. In LAK: a crystal's potential in the slab strays from its bulk's by over 0.15 eV somewhere, so the slab may be too short.", "r²SCAN": 2.73, "PBEsol": 2.63, "LAK": 2.88}, {"member": "Mo(110)", "note": "4:4:4 cells of Mo:Ta:Mo, with their closest rows 0° apart and strains of up to 3.1%.", "r²SCAN": 0.76, "PBEsol": 0.738, "LAK": 0.801}, {"member": "NiAl(110)", "note": "6:6:4 cells of Mo:Ta:NiAl, with their closest rows 0° and 16° apart and strains of up to 2.4%. The Ta is partly rebuilt, with its atoms 0.3 Å from its crystal's sites on average, and up to 1.3 Å.", "r²SCAN": 2.42, "PBEsol": 2.34, "LAK": 2.6}, {"member": "Ru(0001)", "note": "5:5:6 cells of Mo:Ta:Ru, with their closest rows 0° and 19° apart and strains of up to 2.6%.", "r²SCAN": 1.75, "PBEsol": 1.7, "LAK": 1.81}, {"member": "W(110)", "note": "4:4:4 cells of Mo:Ta:W, with their closest rows 0° apart and strains of up to 2.7%.", "r²SCAN": 1.38, "PBEsol": 1.25, "LAK": 1.75, "PBEsol+SOC": 1.45}], "agreement": {"margin": 0.02, "all methods": {"on_each_member's_sign": {"agree": 6, "disagree": 0}, "on_each_pair's_order": {"agree": 15, "disagree": 0}}, "PBEsol against r²SCAN": {"on_each_member's_sign": {"agree": 6, "disagree": 0}, "on_each_pair's_order": {"agree": 15, "disagree": 0}, "mean_difference": -0.0753, "mean_absolute_difference_as_percent_of_the_mean_size": 4.1, "mean_absolute_difference_in_changes_between_members_as_percent_of_their_mean_size": 5.2}, "LAK against r²SCAN": {"on_each_member's_sign": {"agree": 6, "disagree": 0}, "on_each_pair's_order": {"agree": 15, "disagree": 0}, "mean_difference": 0.144, "mean_absolute_difference_as_percent_of_the_mean_size": 7.7, "mean_absolute_difference_in_changes_between_members_as_percent_of_their_mean_size": 15.7}}}, {"quantity": "the work of adhesion (the least, where several interfaces were parted), in J/m²", "methods_and_checks": ["Plane-wave DFT, at 0 K, with the other methods as single points. Works of adhesion missed our lab check, on 12 similar pairs, nearly all with Cu. Clean cells at 0 K differed from the measurements, most of which were made hot, by 99% of their size on average (10 too high)."], "members": [{"member": "Cu(111)", "note": "7:7:9 cells of Mo:Ta:Cu, with their closest rows 0° and 6° apart and strains of up to 3.9%.", "r²SCAN": 3.64, "PBEsol": 3.77, "RPBE": 2.91}, {"member": "C54 TiSi2(001)", "note": "6:15:16 cells of TiSi2:Ta:Mo, with their closest rows 1° and 0° apart and strains of up to 4.0%.", "r²SCAN": 4.17, "PBEsol": 4.28, "RPBE": 3.58}, {"member": "Mo(110)", "note": "4:4:4 cells of Mo:Ta:Mo, with their closest rows 0° apart and strains of up to 3.1%.", "r²SCAN": 5.99, "PBEsol": 6.12, "RPBE": 5.23}, {"member": "NiAl(110)", "note": "6:6:4 cells of Mo:Ta:NiAl, with their closest rows 0° and 16° apart and strains of up to 2.4%. The Ta is partly rebuilt, with its atoms 0.3 Å from its crystal's sites on average, and up to 1.3 Å.", "r²SCAN": 3.71, "PBEsol": 3.74, "RPBE": 3.1}, {"member": "Ru(0001)", "note": "5:5:6 cells of Mo:Ta:Ru, with their closest rows 0° and 19° apart and strains of up to 2.6%.", "r²SCAN": 5.13, "PBEsol": 5.24, "RPBE": 4.36}, {"member": "W(110)", "note": "4:4:4 cells of Mo:Ta:W, with their closest rows 0° apart and strains of up to 2.7%.", "r²SCAN": 6.0, "PBEsol": 6.12, "RPBE": 5.24}], "agreement": {"margin": 0.05, "all methods": {"on_each_member's_sign": {"agree": 6, "disagree": 0}, "on_each_pair's_order": {"agree": 13, "disagree": 0, "too_close_to_tell": 2}}, "PBEsol against r²SCAN": {"on_each_member's_sign": {"agree": 6, "disagree": 0}, "on_each_pair's_order": {"agree": 13, "disagree": 0, "too_close_to_tell": 2}, "mean_difference": 0.105, "mean_absolute_difference_as_percent_of_the_mean_size": 2.2, "mean_absolute_difference_in_changes_between_members_as_percent_of_their_mean_size": 2.9}, "RPBE against r²SCAN": {"on_each_member's_sign": {"agree": 6, "disagree": 0}, "on_each_pair's_order": {"agree": 14, "disagree": 0, "too_close_to_tell": 1}, "mean_difference": -0.703, "mean_absolute_difference_as_percent_of_the_mean_size": 14.7, "mean_absolute_difference_in_changes_between_members_as_percent_of_their_mean_size": 7.0}}}]}